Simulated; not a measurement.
{"formula": "V2Ga2Al7", "space_group": "C2/m", "property": "magnetic moments under pressure", "method": {"name": "r²SCAN, from cells of slightly less and more volume with the shape and atoms relaxed, at 0 K", "program": "dft", "known_error": "In our tests of r²SCAN on three strongly magnetic metals, the net moment's fall with pressure was within 12% of the measured one in two of them, but three times too small in YFe₂, and in 29 crystals whose d ln m/d ln V was 1 or more, another meta-GGA found no magnetic order in half, and typically differed by a factor of two in the rest."}, "caution": "The crystal's structure or ground state is in some doubt; see the notes after the results.", "values": {"log_moment_slope_with_log_volume": 12.7, "hydrostatic_bulk_modulus_GPa": 103}, "structure": {"cell": {"a": 6.773, "b": 8.203, "c": 6.546, "beta": 110.28}, "sites": [["V", "4i", 0.3997, 0, 0.7022], ["Ga", "4g", 0, 0.2791, 0], ["Al", "2c", 0, 0, 0.5], ["Al", "4i", 0.1939, 0, 0.97], ["Al", "8j", 0.1962, 0.3077, 0.6568]], "relaxed_in": "r²SCAN", "starting_structure": "a calculated one from the Alexandria database"}, "ground_state": {"method": "r²SCAN", "program": "dft", "energy_above_hull_meV_per_atom": 87, "magnetic_order": "antiferromagnetic", "kind_of_order_is_decided_in_this_method": false}, "notes_on_the_results": {"notes": ["With 2% less and more volume (steps of 0.02 in ln V), and the shape and atoms relaxed, in the same magnetic order, the pressure changes by +2.17 and −1.95 GPa, which is a bulk modulus of 103 GPa. Each 1% of volume changes a by 0.41%, b by 0.31% and c by 0.26%, and the angles too.", "The integral of the spin density's size, which is 0.16 μB per atom, changes by −25.43% when squeezed and by +25.23% when stretched, so d ln m/d ln V is 12.67.", "The remaining notes are on the crystal's structure and ground state.", "The magnetic order is undecided, since the lowest states are too close to rank with confidence. Only some starts reach its moments, and DFT often gives such a metal moments that the real one lacks, so this one's may not be real."]}, "run_times": {"this_property": ["r²SCAN relaxation in a fixed cell, 9 runs (22 atoms, 288 k-points, spin-polarised): from 40 s to 2.9 min (both of those: 4 steps) on 16 vCPUs, summing to 15 min."]}}